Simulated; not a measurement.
{"formula": "Nb6RuAu", "space_group": "Pm-3", "property": "relaxed structure and formation energy", "method": {"name": "r²SCAN", "program": "our DFT code", "known_error": "On alloys and other crystals with few anions or none in our tests, it missed measured formation enthalpies by 0.05 eV per atom and volumes by 1.5% on average. Its competing phases and elements may have used one too. Put on one zero, their energies agreed within 0.13 meV per atom in nine of ten, but about one magnetic run in fifty ended in another state."}, "notes": ["A learned potential took the relaxation's first steps, and DFT finished it. No distortion of lower symmetry was looked for, except any that an order of spins or orbitals brings, so the crystal may be unstable against one.", "The values with spin–orbit coupling rest on a further run, with no atom moved. All the others leave it out. In our tests on six compounds, our DFT code and VASP differed by 0.01 eV per atom on average in the coupling's effect on the formation energy.", "The hull is built from a list of measured and predicted phases of these elements, in the same method. Most of those were relaxed by a learned potential and then loosely by DFT, which in a few left the potential's cell as it was.", "In our tests the cohesive energies of 22 transition metals missed by 0.4 eV per atom on average, and a compound carries its elements' errors in proportion.", "The states at the Fermi level are averaged over about 0.1 eV.", "The formation energy is relative to bcc Nb, hcp Ru and fcc Au.", "Our list of phases has no other structure of this formula, so none was compared."], "structure": {"cell": {"a": 5.178}, "sites": [["Nb", "6f", 0.2449, 0, 0.5], ["Ru", "1a", 0, 0, 0], ["Au", "1b", 0.5, 0.5, 0.5]], "relaxed_in": "r²SCAN", "before_relaxation": {"source": "a calculated one, made by putting other elements into a structure from the Materials Project or the Crystallography Open Database and relaxing it with the learned potential PET-OMat", "space_group": "Pm-3", "cell": {"a": 5.21}, "sites": [["Nb", "6f", 0.2444, 0, 0.5], ["Ru", "1a", 0, 0, 0], ["Au", "1b", 0.5, 0.5, 0.5]]}}, "values": {"formation_energy_eV_per_atom": -0.198, "energy_above_hull_meV_per_atom": 0, "cohesive_energy_eV_per_atom": 6.24, "band_gap_eV": 0.0, "states_at_fermi_level_per_eV_per_atom": 0.62, "unenhanced_sommerfeld_coefficient_mJ_per_K2_per_mol_of_atoms": 1.46, "density_g_per_cm3": 10.23, "volume_Å3_per_atom": 17.36, "magnetic_order": "none", "formation_energy_with_spin_orbit_eV_per_atom": -0.217, "band_gap_with_spin_orbit_eV": 0.0, "states_at_fermi_level_with_spin_orbit_per_eV_per_atom": 0.63, "dimensions_of_bonding": 3, "is_polar": false, "nearest_neighbours_Å": {"Nb–Nb": 2.54, "Nb–Ru": 2.88, "Nb–Au": 2.91}, "neighbours": {"Nb": "10 Nb (1 at 2.54, 1 at 2.64 and 8 at 3.17 Å), 2 Ru at 2.88 Å and 2 Au at 2.91 Å", "Ru": "12 Nb at 2.88 Å [icosahedron]", "Au": "12 Nb at 2.91 Å [icosahedron]"}, "lowest_mixture_of_other_formulas": [{"formula": "Nb12RuAu3", "space_group": "Pmmm", "share_of_atoms": 0.667, "formation_energy_eV_per_atom": -0.164, "structure_is_by_analogy": true}, {"formula": "Nb3Ru", "space_group": "P4/mmm", "share_of_atoms": 0.333, "formation_energy_eV_per_atom": -0.247, "structure_is_from": "OQMD"}], "energy_above_that_mixture_meV_per_atom": -7}, "notes_on_the_results": {"notes": ["The relaxed crystal is itself among the listed phases, one built by analogy with a form of Nb₆OsAu.", "No lower state came from starting with parallel spins."]}, "run_times": {"relaxation_and_ground_state": ["The learned potential PET-MAD, first guess at the structure, which DFT may not use (8 atoms): 13 s on 4 vCPUs (AMD EPYC).", "Our DFT code, r²SCAN single point, 5 runs (8 atoms): from 5 s (250 k-points, spin-polarised, light settings) to 12 s (250 k-points, light settings) on 4 vCPUs, summing to 42 s.", "Our DFT code, r²SCAN relaxation (8 atoms, 250 k-points, 4 steps): 9 s on 4 vCPUs (Intel Xeon 6975P-C).", "Our DFT code, r²SCAN single point with band energies (8 atoms, 432 k-points, bands at 100 k-points): 4 s on 16 vCPUs (AMD EPYC).", "Our DFT code, r²SCAN single point with density of states (8 atoms, 128 k-points, 1,024-point k-mesh for the density of states): 7 s on 4 vCPUs (Intel Xeon).", "Our DFT code, r²SCAN+SOC single point with density of states (8 atoms, 128 k-points, 1,024-point k-mesh for the density of states): 16 s on 4 vCPUs (Intel Xeon 6975P-C).", "Together these used 6.9 vCPU-minutes."]}}